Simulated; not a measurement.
{"material": "amorphous SiO₂/largely crystalline HfO₂ with an oxide layer of 75% Dy and 25% Nb", "family": "dipole layers between amorphous silica and largely crystalline hafnia", "design": {"dopant": "Dy", "codopant": "Nb", "share": 25}, "added_cations_1e14_per_cm2": {"Dy": 5.44, "Nb": 1.81}, "method": "Learned potentials made this structure. NEP89 quenched the two films, and PET-MAD relaxed them, and then, with every mass set to 25 u, melted the middle of the stack at 5000 K, held it at 3200 K for 4.5 ps, cooled it to 1400 K in 9 ps and then to 100 K, and relaxed it. r²SCAN in our DFT code at 500 eV (PAW, Γ point, dipole correction) then relaxed it for up to 12 steps, towards 0.12 eV/Å. Atoms tagged 0 stayed where the potentials put them, and those tagged 2 moved as one body. The undoped stacks' and crystalline oxides' values were calculated beforehand in our DFT code, with the same PAW files. A threshold shift is the vacuum step of a blank, which is the same stack with a layer of HfO₂, less this stack's. The learned potential is poor for open 4f shells, so it melted Y in place of Dy, and only the DFT relaxation tells the two apart. There Dy is trivalent, with its 4f electrons held in the core, so their levels are left out of the gap.", "check_against_measurements": "This method missed its check: for six elements, differences between mean shifts were 0.32 V off, where 0.25 was allowed and predicting no change gives 0.44. That supports a large change's direction, and not its size. The other quantities are unchecked. Measured with Dy alone, in other stacks: about −0.25 V from a 1 nm cap, of which an unknown share reached the interface (Van Elshocht et al., Journal of Vacuum Science and Technology B 27, 209, 2009). No measured shift was compared for Nb.", "limits": "There is no silicon channel, gate metal or fixed charge, and the layer was put at the interface by hand. The potentials have no explicit long-range electrostatics. PET-MAD's energies favour large dipoles more than r²SCAN's do, so it probably exaggerates differences between layers. The slab's free faces can set its gap. The melt's height is fixed by an assumed volume for each oxide, which the added thickness mostly repeats.", "note": "This is one small glass. Its step scatters from glass to glass by 0.6 to 1.2 V, depending on the layer, so only the mean of many is a prediction. A state's shares are as our DFT code divides it among the atoms, and another division would give other shares.", "caution": "Some of these results are doubtful; see the notes after them.", "zero_of_the_shifts": "The blank only adds HfO₂ to HfO₂, which should shift nothing, yet its vacuum step lies 0.26 ± 0.05 V from that of the stack with no layer, for an unknown cause. So the zero of these shifts is unsure by about that much, and those from the blank were mostly more negative than the measured ones.", "threshold_shift_of_all_cells_V": {"mean": -0.32, "standard_error": 0.066, "cells": 128, "mean_from_the_stack_with_no_layer": -0.056}, "r2SCAN": {"vacuum_step_hafnia_less_silica_eV": -1.984, "slab_gap_eV": 3.275, "highest_filled_state_shares": {"O": 0.96, "Si": 0.02, "Hf": 0.0, "Nb": 0.0, "Dy": 0.02}, "lowest_empty_state_shares": {"O": 0.32, "Si": 0.02, "Hf": 0.02, "Nb": 0.63, "Dy": 0.02}, "threshold_shift_V": -0.402, "largest_force_left_eV_per_angstrom": 0.059, "dopants": {"Dy": {"effective_coordination_number": 5.02, "oxygen_bond_angstrom": 2.226, "share_of_its_oxygens_on_Si": 0.39, "share_of_its_oxygens_on_Hf": 0.48}, "Nb": {"effective_coordination_number": 4.78, "oxygen_bond_angstrom": 1.924, "share_of_its_oxygens_on_Si": 0.4, "share_of_its_oxygens_on_Hf": 0.3}}, "Si_O_Si_bridges": 42, "oxygens_on_one_Si": 12, "O_O_bonds": 0}, "structure_from_the_learned_potentials": {"cell_angstrom": [10.5, 10.5, 30.0], "elements": "O Si Si Si O O O Si O O O Si Si O Si O Si Si Si O Si O O Si O O O Si Si O O O O O Si O O Si O O Si O O O O Si O O Si O O O O Si O Si O O O Si Si O O Si O O O O O O O O Hf O O Hf O O O O Hf O O Hf Hf O Hf O O O Hf O Hf O O O O O Hf O Hf O O O Hf O O Hf O O Hf Hf O O Hf O O O O Hf Hf O O O O Hf O Hf O O Hf O O O Hf O O O Hf O Hf O O Hf Nb O O O O O O O O Dy Dy Dy O O O Dy O Nb Dy O O Dy", "tags": "1110001111100100011011100101100111000101100000110010101100000111001000012121221112122112221111122121211122121111212222112211112222121122222211211111111111111111111111", "positions_angstrom": [[3.651, 3.132, 12.602], [3.508, 4.458, 11.69], [6.294, 7.577, 9.424], [1.159, 3.825, 6.287], [6.919, 7.622, 6.303], [6.469, 1.469, 6.524], [10.078, 4.275, 10.315], [8.962, 3.753, 11.428], [9.306, 0.444, 14.154], [7.549, 0.246, 11.358], [3.94, 7.74, 10.966], [8.874, 3.632, 6.612], [10.361, 4.846, 8.788], [4.728, 10.382, 18.728], [3.841, 4.795, 6.091], [1.033, 4.197, 7.874], [7.846, 0.888, 7.202], [8.205, 1.181, 10.26], [4.247, 9.286, 10.35], [4.77, 3.497, 5.692], [8.79, 6.14, 13.299], [9.818, 0.939, 10.294], [2.074, 8.804, 13.059], [8.081, 8.376, 7.187], [1.217, 0.791, 8.524], [8.27, 5.058, 12.168], [1.856, 8.238, 7.705], [6.108, 2.174, 14.997], [0.492, 0.003, 9.731], [8.982, 2.022, 6.906], [10.392, 9.069, 9.156], [2.421, 0.925, 13.319], [6.394, 6.672, 10.742], [10.109, 5.492, 13.933], [2.26, 1.358, 7.421], [3.602, 4.779, 7.69], [3.718, 9.927, 8.914], [8.809, 1.977, 13.96], [2.317, 4.683, 5.498], [7.97, 2.778, 10.572], [3.188, 2.245, 13.879], [7.567, 8.204, 8.746], [1.594, 2.268, 6.272], [10.159, 4.002, 5.661], [4.715, 6.122, 5.769], [6.066, 3.047, 6.575], [2.117, 5.223, 11.801], [5.766, 9.031, 9.943], [0.318, 7.854, 8.18], [0.245, 6.421, 8.954], [1.424, 10.242, 11.012], [8.157, 9.908, 6.645], [2.223, 3.013, 14.879], [4.162, 3.597, 8.632], [9.462, 2.802, 12.701], [5.153, 6.929, 11.778], [7.372, 3.883, 6.051], [3.384, 2.216, 8.233], [7.768, 0.681, 8.787], [3.17, 9.232, 7.538], [5.41, 7.195, 6.779], [3.975, 4.01, 10.172], [9.305, 7.548, 12.658], [2.427, 10.164, 12.318], [5.585, 6.609, 8.294], [2.811, 0.039, 6.645], [3.906, 10.252, 11.575], [9.612, 7.793, 7.059], [8.996, 4.578, 7.935], [4.389, 8.449, 6.847], [5.712, 3.369, 8.147], [6.415, 3.751, 15.343], [4.256, 10.442, 24.073], [9.62, 5.086, 20.651], [5.728, 10.443, 22.688], [3.242, 10.369, 20.328], [2.963, 8.7, 24.445], [8.248, 6.941, 22.494], [7.239, 10.393, 18.709], [10.064, 6.775, 18.848], [0.663, 1.653, 19.373], [8.252, 3.442, 22.495], [9.292, 4.816, 16.766], [4.256, 3.443, 24.076], [6.84, 5.195, 22.979], [4.446, 8.652, 20.531], [0.66, 4.96, 19.075], [5.723, 6.944, 22.686], [0.157, 1.692, 24.496], [0.156, 8.694, 24.498], [5.857, 1.6, 19.036], [10.022, 3.296, 18.886], [8.551, 3.365, 20.386], [7.074, 1.668, 20.73], [1.836, 5.346, 20.689], [3.003, 10.444, 22.487], [5.404, 8.691, 24.501], [1.875, 8.709, 20.845], [9.508, 3.442, 24.076], [4.706, 6.957, 18.601], [1.59, 5.197, 22.974], [4.408, 1.64, 20.501], [2.107, 7.612, 18.558], [2.019, 3.229, 19.031], [1.593, 1.695, 22.972], [0.472, 6.946, 22.683], [7.089, 8.832, 20.812], [6.843, 1.693, 22.981], [7.012, 9.562, 14.642], [9.666, 1.661, 20.803], [5.932, 8.698, 19.079], [8.717, 6.896, 20.479], [5.728, 3.444, 22.689], [7.089, 5.028, 20.739], [1.592, 8.695, 22.971], [0.477, 10.444, 22.682], [0.154, 5.194, 24.498], [5.401, 5.194, 24.502], [7.338, 7.012, 19.055], [3.424, 3.44, 20.386], [9.506, 6.943, 24.075], [8.254, 10.437, 22.495], [4.328, 5.303, 20.52], [9.798, 0.238, 18.684], [1.822, 10.48, 18.845], [8.497, 10.467, 20.361], [3.001, 3.445, 22.491], [9.511, 10.441, 24.075], [8.214, 5.195, 24.449], [8.217, 1.695, 24.45], [0.441, 8.836, 18.776], [2.961, 5.199, 24.445], [9.655, 8.75, 20.392], [4.952, 3.474, 18.847], [6.841, 8.693, 22.979], [2.996, 6.952, 22.489], [0.475, 3.445, 22.683], [2.964, 1.696, 24.444], [4.253, 6.945, 24.074], [5.404, 1.693, 24.501], [3.167, 7.078, 20.292], [1.915, 1.572, 20.927], [8.214, 8.692, 24.452], [5.863, 5.316, 19.135], [6.264, 7.864, 14.91], [6.706, 1.578, 16.469], [1.914, 6.259, 14.935], [4.597, 1.789, 14.658], [7.768, 6.57, 14.609], [9.82, 8.705, 17.052], [4.636, 7.529, 15.566], [5.839, 7.797, 12.992], [7.167, 1.847, 13.805], [8.282, 9.532, 12.824], [0.727, 4.388, 15.444], [1.286, 6.817, 12.975], [4.634, 5.515, 12.295], [7.502, 3.006, 18.558], [1.571, 5.178, 17.345], [8.575, 6.844, 17.106], [6.921, 8.367, 16.841], [7.762, 3.68, 16.716], [2.929, 6.743, 16.693], [6.826, 5.256, 17.293], [9.093, 2.751, 15.392], [8.208, 10.235, 16.569]]}, "structure_after_r2SCAN": {"cell_angstrom": [10.5, 10.5, 30.0], "elements": "O Si Si Si O O O Si O O O Si Si O Si O Si Si Si O Si O O Si O O O Si Si O O O O O Si O O Si O O Si O O O O Si O O Si O O O O Si O Si O O O Si Si O O Si O O O O O O O O Hf O O Hf O O O O Hf O O Hf Hf O Hf O O O Hf O Hf O O O O O Hf O Hf O O O Hf O O Hf O O Hf Hf O O Hf O O O O Hf Hf O O O O Hf O Hf O O Hf O O O Hf O O O Hf O Hf O O Hf Nb O O O O O O O O Dy Dy Dy O O O Dy O Nb Dy O O Dy", "tags": "1110001111100100011011100101100111000101100000110010101100000111001000012121221112122112221111122121211122121111212222112211112222121122222211211111111111111111111111", "positions_angstrom": [[3.625, 3.058, 12.55], [3.463, 4.382, 11.648], [6.305, 7.545, 9.421], [1.159, 3.825, 6.287], [6.919, 7.622, 6.303], [6.469, 1.469, 6.524], [10.096, 4.248, 10.294], [8.986, 3.711, 11.378], [9.512, 0.299, 13.917], [7.49, 0.211, 11.292], [3.862, 7.675, 10.857], [8.874, 3.632, 6.612], [10.361, 4.846, 8.788], [4.855, 10.183, 18.31], [3.841, 4.795, 6.091], [1.033, 4.197, 7.874], [7.846, 0.888, 7.202], [8.192, 1.158, 10.248], [4.231, 9.24, 10.325], [4.77, 3.497, 5.692], [8.78, 6.154, 13.127], [9.805, 0.896, 10.327], [2.049, 8.729, 13.012], [8.081, 8.376, 7.187], [1.217, 0.791, 8.524], [8.256, 4.979, 12.117], [1.856, 8.238, 7.705], [6.207, 1.99, 14.735], [0.49, -0.003, 9.719], [8.982, 2.022, 6.906], [10.392, 9.069, 9.156], [2.383, 0.851, 13.279], [6.347, 6.592, 10.714], [10.105, 5.608, 13.848], [2.26, 1.358, 7.421], [3.602, 4.779, 7.69], [3.718, 9.927, 8.914], [8.945, 1.808, 13.79], [2.317, 4.683, 5.498], [7.97, 2.747, 10.564], [3.243, 2.117, 13.806], [7.567, 8.204, 8.746], [1.594, 2.268, 6.272], [10.159, 4.002, 5.661], [4.715, 6.122, 5.769], [6.066, 3.047, 6.575], [2.028, 5.061, 11.662], [5.762, 8.976, 9.984], [0.318, 7.854, 8.18], [0.245, 6.421, 8.954], [1.434, 10.208, 10.978], [8.157, 9.908, 6.645], [2.371, 2.858, 14.902], [4.162, 3.597, 8.632], [9.576, 2.782, 12.634], [5.065, 6.873, 11.694], [7.372, 3.883, 6.051], [3.384, 2.216, 8.233], [7.768, 0.681, 8.787], [3.17, 9.232, 7.538], [5.41, 7.195, 6.779], [4.012, 3.981, 10.167], [9.305, 7.481, 12.355], [2.412, 10.089, 12.287], [5.585, 6.609, 8.294], [2.811, 0.039, 6.645], [3.903, 10.168, 11.581], [9.612, 7.793, 7.059], [8.996, 4.578, 7.935], [4.389, 8.449, 6.847], [5.712, 3.369, 8.147], [6.548, 3.579, 14.926], [4.398, 10.233, 23.627], [9.741, 4.909, 20.22], [5.87, 10.234, 22.242], [3.375, 10.159, 19.879], [3.105, 8.491, 23.999], [8.39, 6.733, 22.048], [7.36, 10.258, 18.32], [10.207, 6.612, 18.423], [0.783, 1.46, 18.913], [8.394, 3.234, 22.049], [9.347, 4.675, 16.425], [4.398, 3.234, 23.63], [6.982, 4.987, 22.534], [4.579, 8.446, 20.092], [0.736, 4.752, 18.67], [5.865, 6.735, 22.24], [0.299, 1.484, 24.05], [0.298, 8.485, 24.052], [5.951, 1.419, 18.602], [10.088, 3.086, 18.441], [8.678, 3.184, 19.983], [7.209, 1.487, 20.297], [1.97, 5.132, 20.248], [3.145, 10.235, 22.041], [5.546, 8.483, 24.055], [2.012, 8.486, 20.397], [9.65, 3.234, 23.63], [4.852, 6.711, 18.204], [1.732, 4.988, 22.528], [4.523, 1.442, 20.064], [2.277, 7.43, 18.097], [2.093, 3.048, 18.578], [1.735, 1.486, 22.527], [0.614, 6.737, 22.237], [7.255, 8.61, 20.36], [6.985, 1.484, 22.535], [7.11, 9.569, 14.443], [9.812, 1.456, 20.362], [6.072, 8.493, 18.629], [8.861, 6.746, 20.037], [5.87, 3.235, 22.243], [7.215, 4.83, 20.362], [1.734, 8.486, 22.526], [0.619, 10.236, 22.236], [0.296, 4.986, 24.053], [5.543, 4.985, 24.056], [7.479, 6.764, 18.637], [3.514, 3.238, 19.93], [9.648, 6.735, 23.63], [8.396, 10.228, 22.049], [4.468, 5.08, 20.11], [9.897, 0.077, 18.184], [1.939, 10.274, 18.42], [8.633, 10.29, 19.931], [3.143, 3.236, 22.046], [9.653, 10.232, 23.629], [8.356, 4.987, 24.003], [8.359, 1.486, 24.004], [0.599, 8.626, 18.318], [3.103, 4.99, 23.999], [9.808, 8.597, 19.928], [4.979, 3.271, 18.39], [6.983, 8.485, 22.533], [3.138, 6.744, 22.044], [0.617, 3.237, 22.237], [3.106, 1.487, 23.998], [4.395, 6.736, 23.628], [5.546, 1.484, 24.056], [3.32, 6.867, 19.845], [2.044, 1.385, 20.47], [8.356, 8.484, 24.006], [6.006, 5.052, 18.743], [6.235, 7.961, 14.732], [6.73, 1.497, 16.264], [2.12, 6.008, 14.549], [4.699, 1.595, 14.416], [7.747, 6.626, 14.377], [9.948, 8.53, 16.61], [4.597, 7.867, 15.444], [5.714, 7.784, 12.881], [7.319, 1.596, 13.614], [8.374, 9.465, 12.632], [0.814, 4.274, 15.108], [1.285, 6.757, 12.743], [4.516, 5.495, 12.274], [7.492, 3.06, 18.257], [1.612, 5.05, 16.952], [8.666, 6.714, 16.668], [7.028, 8.288, 16.605], [7.805, 3.584, 16.386], [3.151, 6.47, 16.32], [6.829, 5.164, 16.811], [9.18, 2.485, 15.263], [8.459, 10.168, 16.31]]}, "notes_on_the_results": {"known_limit": "Where our DFT code holds a lanthanide's 4f shell in the core, it uses pslibrary's PAW files with an added f projector. That projector was set by agreement with VASP, so a repeat in VASP isn't wholly independent. "}, "run_times": ["melt and quench of 2 cells with the learned potential PET-MAD, 64 runs (166 atoms): 2,020 to 5,031 s each on 4 vCPUs (AMD EPYC, Intel Xeon).", "r²SCAN relaxation in our DFT code, 128 runs (166 atoms): 117 to 952 s each on 16 vCPUs (AMD EPYC, Intel Xeon).", "HSE06 single point in our DFT code, 4 runs (166 atoms): 514 to 1,185 s each on 16 vCPUs (AMD EPYC, Intel Xeon)."]}